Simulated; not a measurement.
{"formula": "BaSnOTe", "space_group": "Pnma", "property": "orbital make-up of the electronic states", "method": {"name": "r²SCAN+rVV10, with Löwdin's projections of the states", "program": "our DFT code", "known_error": "In our tests on 61 crystals, our DFT code and VASP agreed within 0.05 eV on a centre and 1 point on a share nine times in ten, but another choice of orbitals often changes a share by 10 to 60% of itself, and typically moves a centre by 0.1 eV, or by 0.3 for an early metal's d and 0.7 for a metal's p."}, "notes": ["Our DFT code projects the states on free atoms' orbitals, made orthogonal by Löwdin's method, and our own script averages over energy, so counts and shares are approximate.", "A shell's centre is the mean energy of the middle 80% of its filled states, over all its element's atoms, and its marks are the means around their 10% and 90% points. Its count includes its share of the bonds, so a formally empty shell has one too.", "What a shell has below the lowest energy that is counted, as in the 2s bands of N, O and F, is left out, so its count can be short.", "Energies are from the valence-band top, and states are counted down to −12 eV, or −17 for Ba 5p, Sn 5s and Te 5s. A shell may have gaps between its marks, so its centre is a mean and needn't be a level. Weight in a distant band can pull a mark far out, and the centre too.", "The shares of the highest filled and the lowest empty state are means over any states that are degenerate with them. Those within 0.3 eV can differ, since a flatter band nearby can outweigh that state.", "The rest of the states lies in shells that aren't named, such as most elements' outer s, or in no orbital, as between the atoms. Most metals' empty p shells aren't projected on, so their neighbours' counts and shares take in part of that weight.", "The empty d shell of Ba is projected on for the shares, and not for the counts.", "The d shell of Ba is wide enough to take in part of the neighbours' states, so its weight in the filled states can be too high.", "These states are calculated without spin–orbit coupling, which would split Ba 5p, Sn 5p and Te 5p.", "The remaining notes are on the crystal's structure and ground state.", "The gap in r²SCAN+rVV10 is typically 20 to 30% too narrow, by our tests."], "structure": {"cell": {"a": 8.178, "b": 4.512, "c": 12.079}, "sites": [["Ba", "4c", 0.1869, 0.25, 0.0576], ["Sn", "4c", 0.0744, 0.25, 0.7468], ["O", "4c", 0.4713, 0.25, 0.6027], ["Te", "4c", 0.1472, 0.25, 0.3503]], "relaxed_in": "r²SCAN+rVV10", "starting_structure": "a calculated one from the Open Quantum Materials Database"}, "values": {"filled_shells": {"Ba 5p": {"electrons_per_atom": 5.9, "centre_eV": -12.67, "lower_mark_eV": -13.0, "upper_mark_eV": -11.9}, "Sn 5s": {"electrons_per_atom": 1.7, "centre_eV": -5.72, "lower_mark_eV": -8.0, "upper_mark_eV": -0.8}, "Sn 5p": {"electrons_per_atom": 1.7, "centre_eV": -3.19, "lower_mark_eV": -7.1, "upper_mark_eV": -1.1}, "O 2p": {"electrons_per_atom": 5.1, "centre_eV": -3.21, "lower_mark_eV": -5.1, "upper_mark_eV": -2.0}, "Te 5s": {"electrons_per_atom": 1.8, "centre_eV": -10.79, "lower_mark_eV": -11.6, "upper_mark_eV": -8.4}, "Te 5p": {"electrons_per_atom": 4.7, "centre_eV": -2.15, "lower_mark_eV": -4.5, "upper_mark_eV": -0.7}}, "shares_within_0.3_eV_of_the_valence_band_top_percent": {"Te 5p": 55, "Sn 5s": 20, "Sn 5p": 12, "O 2p": 5, "Ba 5d": 4, "Te 5s": 1, "the rest": 2}, "shares_within_0.3_eV_of_the_conduction_band_bottom_percent": {"Sn 5p": 58, "Te 5s": 13, "Ba 5d": 10, "Te 5p": 6, "O 2p": 5, "the rest": 7}, "shares_of_the_highest_filled_state_percent": {"Te 5p": 60, "Sn 5s": 22, "Sn 5p": 11, "Ba 5d": 2, "Te 5s": 1, "O 2p": 1, "the rest": 3}, "shares_of_the_lowest_empty_state_percent": {"Sn 5p": 60, "Te 5s": 16, "Ba 5d": 10, "O 2p": 6, "Te 5p": 2, "the rest": 6}}, "ground_state": {"method": "r²SCAN+rVV10", "program": "our DFT code", "energy_above_hull_meV_per_atom": 44, "magnetic_order": "none"}, "notes_on_the_results": {"notes": ["The highest energy at which Ba 5p holds most of the states is −12.41 eV, and the next band begins 1.15 eV above that."]}, "run_times": {"this_property": ["Our DFT code, r²SCAN+rVV10 single point with density of states, 2 runs (16 atoms, 54 k-points, 420-point k-mesh for the density of states): 42 to 58 s each on 16 vCPUs.", "Of these, the runs added for the analysis of the shells (methods run: r²SCAN+rVV10) used 11 vCPU-minutes.", "Of these, the runs added for the analysis of the band edges (methods run: r²SCAN+rVV10) used 15 vCPU-minutes.", "A calculation may also rest on runs that weren't added for it."]}}